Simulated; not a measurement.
{"formula": "YZr5O12", "space_group": "P1", "property": "surface energy and band edges", "of": {"face": "(1 0 -1)", "terminations": ["half a plane of O, with O at 0.34 Å beneath it as cut", "O, with half a plane of O at 0.15 Å and Y at 0.27 Å beneath it as cut"]}, "method": {"name": "r²SCAN on a slab", "program": "dft"}, "notes": ["The cut isn't flat, but goes round some atoms.", "The cut breaks 13.9 Zr–O (2.05 to 2.37 Å) and 6.0 Y–O (2.27 to 2.54 Å) bonds per nm², for the two new faces together.", "The slab's two sides differ, so its energy and stress are their means, and any pair of numbers is in the order of the terminations.", "The slab is bare and stoichiometric. A learned potential (PET-OMat) chose its cut.", "The remaining notes are on the crystal's structure and ground state.", "Where the moments lie on non-metals, the gap in r²SCAN can be far narrower than a hybrid functional's.", "r²SCAN can choose the wrong magnetic order, or give one to a crystal that really has none."], "caution": "Some of these results are doubtful; see the notes after them.", "structure": {"cell": {"a": 5.208, "b": 6.372, "c": 7.371, "alpha": 107.68, "beta": 90.59, "gamma": 113.01}, "sites": [["Y", "1a", 0, 0, 0], ["Zr", "1a", 0.0631, 0.0391, 0.5143], ["Zr", "1a", 0.346, 0.7063, 0.1787], ["Zr", "1a", 0.3553, 0.6761, 0.6393], ["Zr", "1a", 0.6889, 0.318, 0.839], ["Zr", "1a", 0.6961, 0.3375, 0.3588], ["O", "1a", 0.0029, 0.6427, 0.9738], ["O", "1a", 0.0753, 0.6946, 0.4027], ["O", "1a", 0.2668, 0.974, 0.7522], ["O", "1a", 0.2939, 0.0556, 0.2571], ["O", "1a", 0.3798, 0.399, 0.0015], ["O", "1a", 0.453, 0.3384, 0.6125], ["O", "1a", 0.5006, 0.5799, 0.3836], ["O", "1a", 0.532, 0.7352, 0.9198], ["O", "1a", 0.7491, 0.9858, 0.3006], ["O", "1a", 0.7742, 0.0038, 0.7105], ["O", "1a", 0.804, 0.2677, 0.0912], ["O", "1a", 0.9709, 0.3797, 0.5941]], "relaxed_in": "r²SCAN", "starting_structure": "a calculated one from the Alexandria database", "slab": {"atoms": 144, "thickness_A": 33.7, "surface_cell": {"a": 6.37, "b": 8.17, "gamma": 75.1}}}, "values": {"mean_surface_energy_J_per_m2": null, "ionisation_energy_eV": null, "electron_affinity_eV": null}, "ground_state": {"method": "r²SCAN", "program": "dft", "energy_above_hull_meV_per_atom": 87, "magnetic_order": "ferromagnetic"}, "notes_on_the_results": {"notes": ["As cut, the slab has an electric field inside, from a polar cut or from charge that passes between its sides, and it wasn't relaxed. Another termination of this face needn't have one. Such a field tilts a slab's levels, and makes its energy depend on its thickness. So its figures are unreliable, and none is given as a value.", "The remaining notes are on the crystal's structure and ground state.", "The crystal's relaxation began in space group C2 with 18 atoms in the primitive cell, and didn't keep that symmetry."], "on_the_method": {"known_error": "None applies, since it gives no value."}}, "run_times": {"this_property": ["The learned potential PET-OMat, first guess at the structure, which DFT may not use (72 atoms): 15 s on 4 vCPUs (Intel Xeon).", "The learned potential PET-OMat, screening and relaxations of candidate slabs, 9 runs: from 8 s (at most 96 atoms) to 5.4 min (at most 200 atoms, 1 face) on 16 vCPUs, summing to 24 min.", "r²SCAN single point, 17 runs (spin-polarised): from 1.8 min (144 atoms, 6 k-points, cell with vacuum) to 17 min (216 atoms, 10 k-points, cell with vacuum) on 16 vCPUs, summing to 2.1 h.", "r²SCAN single point, 10 runs (spin-polarised): from 7.3 min (72 atoms, 336 k-points) to 27 min (216 atoms, 27 k-points, cell with vacuum) on 32 vCPUs (Intel Xeon), summing to 2.5 h.", "r²SCAN relaxation in a fixed cell (144 atoms, 6 k-points, spin-polarised, cell with vacuum, 10 steps): 11 min on 16 vCPUs (Intel Xeon).", "r²SCAN relaxation in a fixed cell, 2 runs (15 k-points, spin-polarised, cell with vacuum): 15 min (144 atoms, 6 steps) and 50 min (216 atoms, 12 steps) on 32 vCPUs (Intel Xeon).", "HSE06 single point with band energies (18 atoms, 48 k-points, bands at 3 k-points, spin-polarised): 1.8 min on 16 vCPUs (Intel Xeon).", "r²SCAN single point with band energies, 2 runs (18 atoms, bands at 1 k-point, spin-polarised): 11 s (48 k-points) and 22 s (112 k-points) on 16 vCPUs (Intel Xeon).", "HSE06 single point (144 atoms, 6 k-points, spin-polarised, cell with vacuum): 21 min on 32 vCPUs (Intel Xeon).", "Together these used 169 vCPU-hours.", "These runs were for 7 cuts of its faces together."]}}